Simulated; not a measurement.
{"formula": "Ag2CdSiO4", "space_group": "I-4", "property": "surface energy and band edges", "of": {"face": "(0 0 1)", "terminations": ["half a plane of AgCd, with 2 O at 0.61 Å beneath it as cut", "half a plane of AgCd, with 2 O at 0.61 Å beneath it as cut"]}, "method": {"name": "r²SCAN on a slab", "program": "dft"}, "notes": ["The cut leaves half of one plane on each side, and a face that ends in a whole plane can have very different values.", "The cut breaks 17.6 Ag–O (2.35 to 2.55 Å), 5.9 Ag–Cd (3.12 Å) and 5.9 Cd–O (2.19 Å) bonds per nm², for the two new faces together.", "The slab's two sides end in the same planes, but their atoms may lie differently, so its energy and stress are their means, and any pair of numbers has one for each.", "The slab is bare and stoichiometric. A learned potential (PET-OMat) chose its cut and starting positions, from which r²SCAN relaxed it, with its middle held.", "The remaining notes are on the crystal's structure and ground state.", "r²SCAN puts Cu's and Ag's filled d levels too high, so such a compound's gap is typically 0.8 to 1.5 eV too narrow, and can close."], "caution": "Some of these results are doubtful; see the notes after them.", "structure": {"cell": {"a": 5.837, "c": 6.243}, "sites": [["Ag", "2a", 0, 0, 0], ["Ag", "2c", 0, 0.5, 0.25], ["Cd", "2b", 0, 0, 0.5], ["Si", "2d", 0, 0.5, 0.75], ["O", "8g", 0.1512, 0.3277, 0.5978]], "relaxed_in": "r²SCAN", "starting_structure": "a calculated one from the Alexandria database", "slab": {"atoms": 96, "thickness_A": 18.7, "surface_cell": {"a": 8.25, "b": 8.25, "gamma": 90.0}}}, "values": {"mean_surface_energy_J_per_m2": null, "ionisation_energy_eV": null, "electron_affinity_eV": null}, "ground_state": {"method": "r²SCAN", "program": "dft", "energy_above_hull_meV_per_atom": 73, "magnetic_order": "none"}, "notes_on_the_results": {"notes": ["More than 3.5 Å below the face, neighbouring atoms move 0.6 Å against each other as the slab relaxes, so it may no longer be a piece of this crystal. So its figures are unreliable, and none is given as a value."], "on_the_method": {"known_error": "None applies, since it gives no value."}}, "run_times": {"this_property": ["The learned potential PET-OMat, first guess at the structure, which DFT may not use (8 atoms): 7 s on 4 vCPUs (Intel Xeon).", "The learned potential PET-OMat, screening and relaxations of candidate slabs, 4 runs (at most 128 atoms): from 74 s (1 face) to 11 min (12 faces) on 16 vCPUs (AMD EPYC), summing to 18 min.", "r²SCAN relaxation in a fixed cell, 2 runs (cell with vacuum): 1.8 min (32 atoms, 16 k-points, 5 steps) and 2.3 min (64 atoms, 9 k-points, 6 steps) on 4 vCPUs (Intel Xeon).", "r²SCAN single point, 2 runs: 24 s (8 atoms, 300 k-points) and 80 s (32 atoms, 25 k-points, cell with vacuum) on 4 vCPUs.", "r²SCAN single point (16 atoms, 176 k-points): 11 s on 16 vCPUs (AMD EPYC).", "r²SCAN single point (64 atoms, 16 k-points, cell with vacuum): 4 s on one H100 GPU.", "r²SCAN relaxation in a fixed cell, 4 runs (cell with vacuum): from 57 s (48 atoms, 12 k-points, 7 steps) to 1.7 min (80 atoms, 12 k-points, 8 steps) on 16 vCPUs (AMD EPYC), summing to 5.3 min.", "r²SCAN single point, 8 runs: from 18 s (16 atoms, 180 k-points) to 4.0 min (96 atoms, 49 k-points, cell with vacuum) on 16 vCPUs (AMD EPYC), summing to 10 min.", "r²SCAN single point (48 atoms, 6 k-points, cell with vacuum): 43 s on 4 vCPUs (AMD EPYC).", "r²SCAN single point with band energies, 3 runs (cell with vacuum): from 76 s (48 atoms, 25 k-points, bands at 22 k-points) to 2.1 min (80 atoms, 20 k-points, bands at 16 k-points) on 16 vCPUs (AMD EPYC), summing to 5.1 min.", "r²SCAN single point with band energies (8 atoms, 6×6×6 k-mesh, bands at 1 k-point): 7 s on 4 vCPUs (AMD EPYC).", "HSE06 single point (8 atoms, 6×6×6 k-mesh): 18 s on 16 vCPUs (AMD EPYC).", "HSE06 single point (48 atoms, 6 k-points, cell with vacuum): 89 s on 16 vCPUs (AMD EPYC).", "Together these used 11 vCPU-hours and 4 s of an H100.", "These runs were for 3 cuts of its faces together."]}}